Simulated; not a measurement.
{"formula": "Gd3InS6", "space_group": "Pnnm", "property": "effective masses", "method": {"name": "r²SCAN without spin–orbit coupling or phonons, as the bare bands' conductivity masses, averaged over each edge's carriers at 300 K", "program": "The DFT code and BoltzTraP2 26.3.1", "known_error": "We have no test on magnets, whose masses depend strongly on the functional."}, "notes": ["A carrier's mass is the harmonic mean over directions.", "The distance to the next band is the least at one k-point, among the states within 0.1 eV of the edge.", "Spin–orbit coupling on its heavy atoms can change the masses markedly.", "The moments are held in their order, which a real crystal may have lost at 300 K. Another order, even of nearly the same energy, can halve or double a heavy mass.", "The remaining notes are on the crystal's structure and ground state.", "The gap in r²SCAN is typically 20 to 30% too narrow, by our tests.", "r²SCAN can choose the wrong magnetic order, or give one to a crystal that really has none."], "structure": {"cell": {"a": 13.612, "b": 16.55, "c": 3.884}, "sites": [["Gd", "4g", 0.2481, 0.1068, 0], ["Gd", "4g", 0.311, 0.8541, 0], ["Gd", "4g", 0.4602, 0.2764, 0], ["In", "2a", 0, 0, 0], ["In", "2c", 0, 0.5, 0], ["S", "4g", 0.1116, 0.2535, 0], ["S", "4g", 0.1122, 0.8837, 0], ["S", "4g", 0.1823, 0.713, 0], ["S", "4g", 0.1908, 0.4798, 0], ["S", "4g", 0.4048, 0.585, 0], ["S", "4g", 0.4799, 0.1042, 0]], "relaxed_in": "r²SCAN", "starting_structure": "a calculated one from the Materials Project"}, "values": {"electron_mass_mₑ": 0.69, "electron_masses_by_direction_mₑ": {"along c": 0.38, "along a": 0.79, "along b": 2.2}, "electron_density_of_states_mass_mₑ": 0.82, "effective_density_of_conduction_states_at_300_K_per_cm3": 1.9e+19, "conduction_bottom_at": "Γ", "distance_to_the_next_conduction_band_of_its_spin_eV": 0.0, "hole_mass_mₑ": 1.7, "hole_masses_by_direction_mₑ": {"along b": 1.1, "along c": 2.1, "along a": 2.5}, "hole_density_of_states_mass_mₑ": 2.7, "effective_density_of_valence_states_at_300_K_per_cm3": 1.1e+20, "valence_top_at": "Γ", "distance_to_the_next_valence_band_of_its_spin_eV": 0.0}, "ground_state": {"method": "r²SCAN", "program": "dft", "energy_above_hull_meV_per_atom": 0, "magnetic_order": "antiferromagnetic"}, "run_times": {"this_property": ["r²SCAN single point with band energies, 9 runs (40 atoms, 60 k-points, spin-polarised): from 1.7 min (bands at 18 k-points) to 9.9 min (bands at 160 k-points) on 16 vCPUs (AMD EPYC), summing to 54 min.", "BoltzTraP2, band interpolation and Boltzmann transport (40 atoms, 26 bands, 364 irreducible k-points): 12 s on 4 vCPUs (AMD EPYC).", "Together these used 15 vCPU-hours."]}}